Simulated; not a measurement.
{"formula": "Sr5Al2Sb6", "space_group": "Pnma", "property": "point defect", "of": {"defect": "Se on Sb's site", "site": ["Sb", "8d", 0.1731, 0.5557, 0.1703]}, "method": {"name": "HSE06 supercell at one k-point, with the atoms held where r²SCAN+rVV10 left them after a search in PBEsol, and corrected for its size", "program": "VASP 6.6.1, with our DFT code for the band gap and the permittivities, and pydefect 0.10.1 for the correction"}, "notes": ["Only the nearest neighbours are listed, so longer bonds may be left out.", "The remaining notes are on the crystal's structure and ground state.", "Without spin–orbit coupling, a narrow gap in r²SCAN+rVV10 of a compound of Sb, Te, Hg or Tl can be too wide as well as too narrow."], "caution": "Some of these results are doubtful; see the notes after them.", "values": {"host_band_gap_eV": 1.29, "stable_charges": [1, 0], "further_charges_may_be_stable": true, "transition_levels": [{"charges": "+1/0", "above_valence_band_eV": null, "below_conduction_band_eV": null}]}, "structure": {"cell": {"a": 12.142, "b": 10.366, "c": 13.404}, "sites": [["Sr", "4c", 0.1618, 0.25, 0.1862], ["Sr", "8d", 0.0804, 0.0257, 0.763], ["Sr", "8d", 0.1688, 0.0212, 0.4648], ["Al", "4c", 0.3114, 0.25, 0.799], ["Al", "4c", 0.4216, 0.25, 0.5665], ["Sb", "4c", 0.1491, 0.25, 0.9359], ["Sb", "4c", 0.3549, 0.25, 0.3779], ["Sb", "4c", 0.4542, 0.25, 0.1213], ["Sb", "4c", 0.5018, 0.25, 0.9095], ["Sb", "8d", 0.1731, 0.5557, 0.1703]], "relaxed_in": "r²SCAN+rVV10", "starting_structure": "a calculated one from the Materials Project"}, "ground_state": {"method": "r²SCAN+rVV10", "program": "our DFT code", "energy_above_hull_meV_per_atom": 0, "magnetic_order": "none"}, "notes_on_the_results": {"notes": ["Charges from +1 to −1 were calculated, in a supercell of 52 atoms whose images lie 10.4 Å apart. There, at one mean-value k-point, away from Γ, VASP relaxed 13 defect structures with PBEsol, and then, with r²SCAN+rVV10, the best at each charge that the defect held. A relaxation stops, often at its first step in the second functional, once it is predicted to gain under 4 meV more in the first or 8 meV in the second, and that gain is counted. One that runs out of steps may have up to 50 meV left. The size correction (after Kumagai and Oba) uses a static permittivity of 16 to 21 by axis. Of three sites it is on the one that is lowest at a charge of +1, by 0.53 and 0.80 eV in PBEsol. Its other charges were started only there, and on another site its levels may differ. Of the five sites that Sb has, only three were calculated.", "VASP then ran HSE06 on three of the defect's structures and on the perfect cell, with the atoms held. Those are the states that were stable in r²SCAN or might become so, and the hybrid hasn't tested any other charge. The valence-band top is the perfect cell's highest level, moved by r²SCAN's step from its k-point to the true top, and the gap of 1.3 eV is HSE06's by our DFT code. These values leave out spin–orbit coupling, which narrows the ground state's gap by 0.07 eV.", "As the Fermi level rises through the gap, the defect's charge goes from +1 to 0. (+1/0) isn't settled: at a charge of 0, the study in r²SCAN, with self-interaction taken out, traps its electron, and the hybrid binds it less than that study does, and by under 0.6 eV if at all, on a structure from that study. Whatever that state's energy, the charges +1 and −1 cross 1.26 eV above the valence-band top and 0.04 eV below the conduction-band bottom, so the donor level is at least that deep. It isn't known whether the defect can turn negative.", "Counting from the valence-band top, the study from r²SCAN+rVV10's energies, in the same gap, has (+1/0) at 0.97 eV. That study's energy at a charge of 0 isn't plain r²SCAN's, whose self-interaction tends to spread a carrier. The trapped electron's energy is taken from its orbital, as calculated in the same structure without that carrier. Not all of that study's levels are settled.", "At a charge of +1, it has 2 Al at 2.54 to 2.64 Å and 2 Sr at 3.15 to 3.21 Å, where Sb had 2 Al at 2.66 to 2.70 Å and 2 Sr at 3.18 to 3.22 Å.", "With self-interaction taken out, the study in r²SCAN traps an electron 0.33 eV from the conduction-band bottom, at a charge of 0. Methods can differ by half an eV or more on such a carrier, even on one structure.", "These further numbers aren't settled. A state at a charge of 0 isn't counted, since a carrier is bound less than in r²SCAN with its self-interaction taken out. If it is counted, then by HSE06's own states, at +1, 0 and −1, (+1/0) lies 0.13 eV below the conduction-band bottom. The energy of so spread an electron depends on the cell. At its one k-point, the perfect crystal's lowest empty level lies 0.16 eV above the conduction-band bottom, and the electron gains up to 0.08 eV by exchange with itself.", "No starting structure put a second electron into the first one's distortion, so a state with two may lie lower than any here, which would deepen its level or add one.", "Another form of this crystal is 2 meV per atom lower, so this one may be unstable to a distortion that this supercell can't hold."], "on_the_method": {"known_error": "Twenty donors' levels were 0.13 eV from measured ones on average, but the eight deeper than 0.1 eV were 0.3 off and the worst 1.2."}}, "run_times": {"this_property": ["Our DFT code, r²SCAN single point, 2 runs (52 atoms): 15 s (8 k-points) and 30 s (24 k-points) on 16 vCPUs (AMD EPYC).", "Our DFT code, r²SCAN single point with band energies, 4 runs (52 atoms): from 29 s (3×3×3 k-mesh, bands at 4 k-points) to 73 s (8 k-points, bands at 43 k-points) on 16 vCPUs (AMD EPYC), summing to 3.2 min.", "Our DFT code, HSE06 single point with band energies (52 atoms, 4 k-points, bands at 2 k-points): 38 min on 32 vCPUs (AMD EPYC).", "Our DFT code, r²SCAN DFPT Γ-point phonons, permittivity and Born charges with their ground state (52 atoms, 3×3×3 k-mesh, further k-points of its own for the field's response): 17 min on 16 vCPUs (AMD EPYC).", "pydefect, finite-size charge corrections, 21 runs: 2 to 4 s each on 4 vCPUs (AMD EPYC), summing to 56 s.", "Its runs, timed or not, include those on the perfect crystal, and the semilocal search for the defect's structures."]}}